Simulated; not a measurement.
{"reaction": "SeH(hmds) → SeH + hmds", "what": "Loss of hmds from (bis(trimethylsilyl)amido)hydridoselenium as a radical, in the gas", "ligands": {"hmds": "bis(trimethylsilyl)amido"}, "about": "Each species is calculated as one uncharged molecule in vacuum, in its lowest form found, whatever its form in a real solid, liquid or vapour. Molecules are chosen to fill series, and some have never been made.", "series": ["Loss of hmds from MH(hmds) as a radical, in the gas", "Loss of X from SeHX as a radical, in the gas", "Loss of hmds from Se(hmds)Z as a radical, in the gas"], "method": {"program": "The DFT code, in Gaussian basis sets, with all electrons and scalar relativity (X2C).", "structures": "Shapes, conformers and spins were searched with the learned potential OrbMol-v2. The lowest few of each spin were then relaxed in PBE0-D3(BJ), which also gave the harmonic vibrations. That used x2c-TZVPPall on C and H, and the energies' basis on other atoms.", "energies": "Single points on those structures, each with a search for lower electronic states, in x2c-TZVPPall (quadruple zeta from K on) with added diffuse functions, and with no counterpoise correction. Open shells are unrestricted, and so is a singlet where that lowers it. Each species has the spin that is lowest in ωB97M-V, which is the main method. ωB97M(2) is a double hybrid.", "CCSD(T)": "On restricted Hartree–Fock orbitals, in x2c-TZVPPall, plus MP2's change on going to x2c-QZVPPall with added diffuse functions. Hf to Hg instead have cc-pwCVTZ-PP and cc-pwCVQZ-PP, with core potentials. The valence is correlated, with any shells just under it, and the rest is frozen. It isn't extrapolated to a complete basis.", "thermal_terms": "An ideal gas at 1 bar, of rigid rotors with PBE0-D3(BJ)'s unscaled harmonic vibrations. The entropy of modes under about 100 cm⁻¹ is damped by Grimme's formula. Only one conformer counts, so entropies and free energies of floppy molecules are rough. All the methods share these terms, and the spin–orbit shift.", "charges_and_bond_orders": "Intrinsic charges and spin populations come from the DFT code's own form of intrinsic atomic orbitals, and bond orders are Wiberg–Mayer indices in similar orbitals.", "spin_orbit_coupling": "Only degenerate radicals' first-order lowering is counted, from their PBE0 orbitals, or for a free atom from the DFT code's built-in PBE atom."}, "check_against_measurements": "This reaction counts as unchecked, as the check had too few cases like it. On 36 measured main-group bond enthalpies (nearly all to H, halogens or alkyls, and none of them to Ga or In), ωB97M-V is off by a mean of 10 kJ/mol (3.1%), and passes the marks that were set beforehand.", "check_of_the_search": "Of 139 random reactions that were searched again, with 2.5 times the effort and other random starts, 0 of 263 species and 2 of 32 saddles came out over 4 kJ/mol lower. The largest fall in a barrier was 41 kJ/mol (13%). The reaction enthalpies moved by a mean of 0.1 kJ/mol (0.04%). That leaves out 1 whose repeat hadn't ended.", "products_less_reactants": {"enthalpy_at_298_K_kJ_per_mol": {"ωB97M-V": 248.9, "PBE0-D3(BJ)": 247.3, "r²SCAN-D4": 230.6, "ωB97M(2)": 261.6, "CCSD(T)": 256.2}, "agreement": "The 5 values agree on its sign. They span 31 kJ/mol, or 12% of ωB97M-V's.", "its_parts_kJ_per_mol": {"ωB97M-V electronic energy": 269.4, "spin–orbit shift": -10.6, "PBE0-D3(BJ) zero-point energy": -14.4, "heating to 298 K": 4.5}, "PBE0-D3(BJ)_entropy_at_298_K_J_per_mol_K": 172, "ωB97M-V_Gibbs_energy_at_1_bar_kJ_per_mol": {"298 K": 198, "500 K": 163, "700 K": 129}, "D3(BJ)_dispersion's_part_of_PBE0's_value_kJ_per_mol": 18.6}, "the_broken_bond_in_PBE0-D3(BJ)": {"ligand": "hmds", "distances_Å": {"Se–N": 1.861}, "bond_order": 0.95, "relaxed_force_constant_N_per_m": 301, "ligand's_intrinsic_charge_e": -0.22, "ligand's_Bader_charge_e": -0.32, "electronic_energy_to_part_the_unrelaxed_fragments_kJ_per_mol": 280, "their_relaxation_afterwards_kJ_per_mol": {"the rest": 0, "the ligand": -13}}, "ceilings_on_the_rate": {"method": "A rough ceiling, as no path was searched: the equilibrium constant, times the rate at which the two products would rejoin if every collision of hard spheres 5 Å across did so, and at most kT/h. A barrier to rejoining, a change of spin or the need to line up makes the real rate lower, perhaps by powers of ten. It's the forward rate alone, in the high-pressure limit, so a small molecule at a reactor's pressure can be far slower, and a surface far faster. The rates aren't checked against measurements, and an error of 10 kJ/mol changes one 8-fold at 300 °C. The methods share their entropies, whose error can be tenfold too, and isn't in the spread.", "200 °C": {"log10_of_the_rate_per_s": {"ωB97M-V": -8.8, "PBE0-D3(BJ)": -8.6, "r²SCAN-D4": -6.8, "ωB97M(2)": -10.2, "CCSD(T)": -9.6}, "spread_across_methods_in_powers_of_ten": 3.4, "in_ωB97M-V": {"set_by": "the products' parting", "ΔH_kJ_per_mol": 249, "log10_of_the_prefactor_of_exp(−ΔH/RT)_per_s": 18.7}}, "300 °C": {"log10_of_the_rate_per_s": {"ωB97M-V": -4.1, "PBE0-D3(BJ)": -3.9, "r²SCAN-D4": -2.4, "ωB97M(2)": -5.2, "CCSD(T)": -4.7}, "spread_across_methods_in_powers_of_ten": 2.8, "in_ωB97M-V": {"set_by": "the products' parting", "ΔH_kJ_per_mol": 248, "log10_of_the_prefactor_of_exp(−ΔH/RT)_per_s": 18.6}}, "400 °C": {"log10_of_the_rate_per_s": {"ωB97M-V": -0.7, "PBE0-D3(BJ)": -0.6, "r²SCAN-D4": 0.7, "ωB97M(2)": -1.7, "CCSD(T)": -1.3}, "spread_across_methods_in_powers_of_ten": 2.4, "in_ωB97M-V": {"set_by": "the products' parting", "ΔH_kJ_per_mol": 248, "log10_of_the_prefactor_of_exp(−ΔH/RT)_per_s": 18.5}}}, "species": [{"species": "SeH(hmds)", "name": "(bis(trimethylsilyl)amido)hydridoselenium", "formula": "C6H19NSeSi2", "spin": "singlet", "starts_relaxed": {"by the learned potential": 36, "by DFT, until clearly higher": 3}, "in_PBE0-D3(BJ)": {"bonds_to_the_centre": [{"ligand": "H", "count": 1, "distances_Å": {"Se–H": 1.476}, "bond_order": 0.96, "relaxed_force_constant_N_per_m": 321, "ligand's_intrinsic_charge_e": 0.05}, {"ligand": "hmds", "count": 1, "distances_Å": {"Se–N": 1.861}, "bond_order": 0.95, "relaxed_force_constant_N_per_m": 301, "ligand's_intrinsic_charge_e": -0.22}], "angles_degrees": {"H–Se–N": [98]}, "centre's_charge_e": {"intrinsic": 0.17, "Bader": 0.44}, "dipole_moment_D": 0.7, "highest_filled_level_eV": -6.62, "orbital_gap_eV": 6.05, "zero_point_energy_kJ_per_mol": 621.3, "entropy_at_298_K_J_per_mol_K": 562, "strongest_harmonic_infrared_bands_[cm⁻¹,km/mol]": [[838, 164], [862, 306], [896, 130], [992, 454], [1270, 160]], "atoms_Å": "Se 0.000 0.000 0.000; H -1.445 -0.218 -0.210; C -1.805 3.069 0.047; Si -0.031 2.936 -0.534; C 0.281 4.305 -1.768; C 1.131 3.189 0.910; N 0.246 1.360 -1.247; Si 0.622 0.711 -2.831; C 2.187 -0.309 -2.739; C 0.893 2.077 -4.079; C -0.794 -0.351 -3.437; H -2.034 2.334 0.820; H -2.498 2.917 -0.784; H -1.994 4.062 0.464; H -0.398 4.272 -2.621; H 1.305 4.307 -2.143; H 0.117 5.255 -1.252; H 0.966 4.172 1.360; H 0.982 2.436 1.686; H 2.171 3.139 0.582; H 3.031 0.307 -2.419; H 2.427 -0.726 -3.720; H 2.086 -1.139 -2.038; H 1.145 1.605 -5.032; H 0.002 2.686 -4.239; H 1.718 2.737 -3.810; H -0.960 -1.215 -2.792; H -1.722 0.224 -3.481; H -0.583 -0.723 -4.443"}}, {"species": "SeH", "name": "selenium monohydride", "formula": "HSe", "spin": "doublet", "⟨S²⟩_in_ωB97M-V": 0.753, "starts_relaxed": {"by the learned potential": 8, "by DFT, until clearly higher": 1}, "in_PBE0-D3(BJ)": {"bonds_to_the_centre": [{"ligand": "H", "count": 1, "distances_Å": {"Se–H": 1.468}, "bond_order": 0.99, "relaxed_force_constant_N_per_m": 346, "ligand's_intrinsic_charge_e": 0.09}], "centre's_charge_e": {"intrinsic": -0.09, "Bader": 0.09}, "centre's_intrinsic_spin_population": 1.02, "dipole_moment_D": 0.48, "highest_filled_level_eV": -6.99, "orbital_gap_eV": 2.6, "zero_point_energy_kJ_per_mol": 14.5, "entropy_at_298_K_J_per_mol_K": 205, "strongest_harmonic_infrared_bands_[cm⁻¹,km/mol]": [[2429, 10]], "atoms_Å": "Se 0.000 0.000 0.000; H -0.220 0.365 1.405"}}, {"species": "hmds", "name": "bis(trimethylsilyl)aminyl radical", "formula": "C6H18NSi2", "smiles": "C[Si](C)(C)[N][Si](C)(C)C", "spin": "doublet", "⟨S²⟩_in_ωB97M-V": 0.754}], "run_times": ["search over shapes, conformers and spins, with the learned potential OrbMol-v2, 3 runs (2 to 29 atoms): 12 to 187 s each on 4 vCPUs (AMD EPYC, Intel Xeon).", "PBE0-D3(BJ) relaxations and vibrations, in the DFT code (29 atoms): 319 s on 16 vCPUs (AMD EPYC).", "single points in four functionals, with PBE0's charges and bond orders, in the DFT code (29 atoms): 133 s on 16 vCPUs (AMD EPYC).", "PBE0-D3(BJ) relaxations and vibrations, in the DFT code (2 atoms): 8 s on 4 vCPUs (AMD EPYC).", "single points in four functionals, with PBE0's charges and bond orders, in the DFT code (2 atoms): 10 s on 4 vCPUs (AMD EPYC).", "PBE0-D3(BJ) relaxations and vibrations, in the DFT code (27 atoms): 251 s on 8 vCPUs (AMD EPYC).", "single points in four functionals, with PBE0's charges and bond orders, in the DFT code (27 atoms): 218 s on 8 vCPUs (AMD EPYC).", "CCSD(T) in a triple-zeta basis, and MP2 in a quadruple-zeta one, in the DFT code, 2 runs (27 to 29 atoms): 44 to 80 s each on one H200.", "CCSD(T) in a triple-zeta basis, and MP2 in a quadruple-zeta one, in the DFT code (2 atoms): 4 s on 4 vCPUs (AMD EPYC).", "PBE0-D3(BJ) single points of the two unrelaxed fragments, in the DFT code (27 atoms): 20 s on 8 vCPUs (AMD EPYC)."]}